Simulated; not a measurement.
{"formula": "BaCe2CuSe5", "space_group": "I4/mcm", "property": "electric field gradients and quadrupole couplings", "method": {"name": "r²SCAN+rVV10", "program": "dft", "known_error": "In our tests on 74 crystals, none a known magnet or with a U, 83 quadrupole couplings lay typically 10% from the measured ones, but small ones can be far off, and in four salts with nearly degenerate d orbitals Fe's Mössbauer splittings were mostly 1.6 to 3 times too large."}, "notes": ["The gradients are for atoms at rest. Vzz is the tensor's principal value of largest size. A coupling is the size of eQVzz/h, for the isotope's tabulated quadrupole moment Q (Stone, IAEA, INDC(NDS)-0833, 2021). A site's number counts its element's sites in the structure's order.", "Spin–orbit coupling is left out, which can move the gradients at and beside Ce. In our tests it moved some heavy elements' by next to nothing, and Bi's in Bi₂Se₃ by over half.", "The remaining notes are on the crystal's structure and ground state.", "r²SCAN leaves the 4f electron of trivalent Ce at the Fermi level, which can make an insulator a metal. A partly filled 4f shell has several states in r²SCAN, and a calculation can end in one that is up to 0.1 eV per atom above the lowest.", "Beside the open 4f shell of trivalent Ce, Eu or Yb, the gap in r²SCAN+rVV10 usually opens at the 4f levels, and was 4 to 8 times too narrow in our tests on five oxides.", "r²SCAN+rVV10 can choose the wrong magnetic order, or give one to a crystal that really has none."], "caution": "Some of these results are doubtful; see the notes after them.", "values": {"sites": {"Ba": {"Vzz_1e21_V_per_m2": -2.31, "asymmetry": 0.01, "isotope": "137Ba", "quadrupole_coupling_size_MHz": 13.2, "highest_NQR_line_MHz": 6.59}, "Ce": {"Vzz_1e21_V_per_m2": null}, "Cu": {"Vzz_1e21_V_per_m2": -1.3, "asymmetry": 0.08, "Vzz_axis": "along c", "isotope": "63Cu", "quadrupole_coupling_size_MHz": 6.94, "highest_NQR_line_MHz": 3.47}, "Se1": {"Vzz_1e21_V_per_m2": -7.6, "asymmetry": 0.04}, "Se2": {"Vzz_1e21_V_per_m2": -3.38, "asymmetry": 0.95}}}, "structure": {"cell": {"a": 8.033, "c": 14.025}, "sites": [["Ba", "4a", 0, 0, 0.25], ["Ce", "8h", 0.1571, 0.6571, 0], ["Cu", "4b", 0, 0.5, 0.25], ["Se", "4c", 0, 0, 0], ["Se", "16l", 0.1524, 0.6524, 0.3659]], "relaxed_in": "r²SCAN+rVV10", "starting_structure": "a calculated one from the Alexandria database"}, "ground_state": {"method": "r²SCAN+rVV10", "program": "dft", "energy_above_hull_meV_per_atom": 18, "magnetic_order": "antiferromagnetic", "kind_of_order_is_decided_in_this_method": false}, "notes_on_the_results": {"notes": ["In 10²¹ V/m², Vzz comes out as −7.77 (asymmetry 0.54) at Ce. That isn't given as a value, since the f shell may be partly filled, and this calculation can't be relied on for which of its orbitals are filled.", "By Löwdin's projections, Cu's d orbitals hold 9.75 electrons, and dxy + dx²−y² − (dxz + dyz)/2 − dz² is +0.02, with z along the axis of Vzz. These counts move charge from anions to cations, so they compare only between sites with like neighbours, and to about 0.03 electron. A positive imbalance makes Vzz more positive, but uneven p orbitals, which aren't counted, often outweigh it.", "The gradients are those of the magnetic state, whose order, uneven filling of the orbitals or slight distortion can give a site a gradient or an asymmetry that the structure's symmetry forbids. Where it makes a site's atoms differ, the largest is given. Vzz runs from −7.77 to +3.48 at Ce and from −3.38 to +3.31 at Se2. An NQR line leaves out the hyperfine field of that order, which would split it.", "Where the asymmetry is near 1, Vzz's sign and axis say little.", "The remaining notes are on the crystal's structure and ground state.", "The magnetic order is undecided, since the states that were compared may fill their orbitals differently."]}, "run_times": {"this_property": ["r²SCAN+rVV10 single point with electric field gradients (36 atoms, 48 k-points, spin-polarised): 9.8 min on 16 vCPUs (Intel Xeon).", "r²SCAN+rVV10 single point (36 atoms, 48 k-points, spin-polarised): 7.2 min on 32 vCPUs (Intel Xeon).", "Together these used 6.4 vCPU-hours."]}}